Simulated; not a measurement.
{"formula": "Zr10Al3Sb3", "space_group": "P-62m", "property": "relaxed structure and formation energy", "method": {"name": "r²SCAN", "program": "dft", "known_error": "On alloys and other crystals with few anions or none in our tests, it missed measured formation enthalpies by 0.05 eV per atom and volumes by 1.5% on average. Its competing phases and elements may have used any of our builds. Put on one zero, their energies agreed within 0.13 meV per atom in nine of ten, but about one magnetic run in fifty ended in another state."}, "notes": ["A learned potential took the relaxation's first steps, and DFT finished it. No distortion of lower symmetry was looked for, except any that an order of spins or orbitals brings, so the crystal may be unstable against one.", "The values with spin–orbit coupling rest on a further run, with no atom moved. All the others leave it out.", "The hull is built from a list of measured and predicted phases of these elements, in the same method. Most of those were relaxed by a learned potential and then loosely by DFT, which in a few left the potential's cell as it was.", "In our tests the cohesive energies of 22 transition metals missed by 0.4 eV per atom on average, and a compound carries its elements' errors in proportion.", "The states at the Fermi level are averaged over about 0.1 eV.", "A label such as Zr1 counts that element's sites, in the structure's order.", "The formation energy is relative to ω-Zr (lower in r²SCAN than its usual form), fcc Al and rhombohedral Sb.", "The relaxed crystal is itself among the listed phases, one from the Materials Project."], "values": {"formation_energy_eV_per_atom": -0.65, "energy_above_hull_meV_per_atom": 29, "cohesive_energy_eV_per_atom": 5.36, "band_gap_eV": 0.0, "states_at_fermi_level_per_eV_per_atom": 0.46, "unenhanced_sommerfeld_coefficient_mJ_per_K2_per_mol_of_atoms": 1.07, "density_g_per_cm3": 6.5, "volume_Å3_per_atom": 21.69, "magnetic_order": "none", "formation_energy_with_spin_orbit_eV_per_atom": -0.65, "band_gap_with_spin_orbit_eV": 0.0, "states_at_fermi_level_with_spin_orbit_per_eV_per_atom": 0.46, "dimensions_of_bonding": 3, "is_polar": false, "nearest_neighbours_Å": {"Zr–Zr": 2.78, "Zr–Al": 2.86, "Zr–Sb": 2.9}, "neighbours": {"Zr1": "3 Al (2 at 2.86 and 1 at 3.02 Å), 2 Sb at 3.11 Å and 10 Zr (4 at 3.49, 4 at 3.53 and 2 at 3.62 Å)", "Zr2": "3 Sb (2 at 2.90 and 1 at 3.00 Å), 2 Al at 3.10 Å and 10 Zr (4 at 3.53, 4 at 3.54 and 2 at 3.56 Å)", "Zr3": "8 Zr (2 at 2.78 to 2.94 and 6 at 3.49 to 3.54 Å), 3 Al at 2.94 Å and 3 Sb at 2.96 Å", "Al": "9 Zr at 2.86 to 3.10 Å and 2 Sb at 3.38 Å", "Sb": "9 Zr at 2.90 to 3.11 Å and 2 Al at 3.38 Å"}, "lowest_mixture_of_other_formulas": [{"formula": "Zr5AlSb2", "space_group": "I4/mcm", "share_of_atoms": 0.75, "formation_energy_eV_per_atom": -0.755, "structure_is_from": "our own calculations"}, {"formula": "Zr4Al3", "space_group": "P6/mmm", "share_of_atoms": 0.175, "formation_energy_eV_per_atom": -0.512, "structure_is_from": "the Materials Project"}, {"formula": "Zr3Al", "space_group": "Pm-3m", "share_of_atoms": 0.075, "formation_energy_eV_per_atom": -0.309, "structure_is_from": "the Materials Project"}], "energy_above_that_mixture_meV_per_atom": 29}, "structure": {"cell": {"a": 8.374, "c": 5.714}, "sites": [["Zr", "3f", 0.2498, 0, 0], ["Zr", "3g", 0.7547, 0, 0.5], ["Zr", "4h", "1/3", "2/3", 0.2432], ["Al", "3f", 0.611, 0, 0], ["Sb", "3g", 0.3961, 0, 0.5]], "relaxed_in": "r²SCAN", "before_relaxation": {"source": "a calculated one from the Materials Project", "space_group": "P-62m", "cell": {"a": 8.369, "c": 5.72}, "sites": [["Zr", "3f", 0.25, 0, 0], ["Zr", "3g", 0.7547, 0, 0.5], ["Zr", "4h", "1/3", "2/3", 0.2429], ["Al", "3f", 0.6106, 0, 0], ["Sb", "3g", 0.3966, 0, 0.5]]}}, "notes_on_the_results": {"notes": ["An estimate puts this formula's other structure higher. It rests on a stored DFT result in the DFT code's r²SCAN+rVV10, shifted by a fit to the scale of the DFT code's r²SCAN. Only the shift depends on a structure that a learned potential relaxed. The nearest is in space group Fmm2, and is estimated to lie about 10 meV per atom higher.", "No lower state came from starting with parallel or opposed spins."]}, "run_times": {"relaxation_and_ground_state": ["The learned potential PET-MAD, first guess at the structure, which DFT may not use (16 atoms): 10 s on 4 vCPUs (AMD EPYC).", "r²SCAN single point, 10 runs: from 15 s (16 atoms, 150 k-points, light settings) to 93 s (16 atoms, 150 k-points, spin-polarised, light settings) on 4 vCPUs, summing to 9.6 min.", "r²SCAN single point (32 atoms, 75 k-points, spin-polarised, light settings): 27 s on 16 vCPUs (AMD EPYC).", "r²SCAN relaxation (16 atoms, 175 k-points, 5 steps): 56 s on 4 vCPUs (Intel Xeon Platinum 8488C).", "r²SCAN relaxation (16 atoms, 324 k-points, 4 steps): 20 s on 16 vCPUs (AMD EPYC).", "r²SCAN single point with band energies (16 atoms, 175 k-points, bands at 78 k-points): 2.6 min on 4 vCPUs (Intel Xeon Platinum 8259CL).", "r²SCAN single point with density of states (16 atoms, 80 k-points, 640-point k-mesh for the density of states): 55 s on 4 vCPUs (Intel Xeon Platinum 8488C).", "r²SCAN+SOC single point with density of states (16 atoms, 80 k-points, 640-point k-mesh for the density of states): 2.5 min on 4 vCPUs (Intel Xeon 6975P-C).", "Together these used 80 vCPU-minutes."]}}